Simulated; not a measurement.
{"material": "amorphous Si₇₇Y₁₈B₅ oxynitride with 43% N", "nominal_atomic_percent": {"B": 1.96, "N": 26.15, "O": 34.66, "Si": 30.18, "Y": 7.05}, "how_its_cells_were_made": "The learned potential PET-MAD-S 1.6 cooled 6 melts of about 100 atoms (starting temperature 3700 to 4300 K) at 100 to 120 K/ps, with its pressure corrected to DFT's, to 45% of their starting temperature, and then to 300 K in a few ps. VASP, in r²SCAN+rVV10 without spin, then relaxed each glass's atoms and volume at 0 K. Springs kept the hot anions from pairing. So fast a quench leaves more disorder than a real glass has, and the composition may really crystallise or unmix.", "cells": 6, "density": {"method": "The volume that VASP's r²SCAN+rVV10 gave after the learned potential's quench.", "known_error": "It was 4% from the measured density (root mean square) in 45 oxide glasses and dense films.", "g_per_cm3": 3.16}, "thermal_conductivity": {"method": "Calculated by the harmonic theory of Allen and Feldman, in r²SCAN+rVV10 without spin, by our plane-wave PAW DFT code. That relaxed each cell's atoms again at its volume, to 0.003 eV/Å, and found its force constants by perturbation theory, at 500 eV and Γ. They were interpolated to 4×4×4 wavevectors, with the long-ranged forces of the Born charges. A mode's diffusivity sums its couplings to the others by the heat flux, and we gave that sum's delta function a Gaussian's standard deviation of 1.6 meV, which is four spacings of the lower half of the modes. The modes have Bose–Einstein statistics, and the structure is frozen at every temperature. Anharmonicity, the long free paths of sound waves, any electrons' heat and a film's interfaces are left out.", "known_error": "It usually reads low, and it failed its check on films. For about 55 bulk oxide glasses at room temperature, it gave a median 0.8 of the measured value, and 0.65 to 1.1 for eight in ten. About a quarter of those were measured as diffusivities, which we multiplied by our own heat capacities. For 19 oxide and nitride films the median was 0.8 too, but that range was 0.5 to 1.6, and it predicted the changes between one laboratory's films no better than assuming none. In–Zn and In–Ga–Zn oxides read 0.45 to 0.75, and no oxide of Hf or Zr could be checked. Other temperatures are nearly unchecked, and the cold values can be much lower still, as Si₃N₄'s was at 100 K.", "numerical_tests": "In tests on three to fourteen oxide cells each, other k-points, a higher cutoff or HSE06 moved the value at 300 K by under 2%. Twice the atoms moved Al₂O₃'s by 2%, and SiO₂'s by −1 ± 8%. VASP's force constants, with our own sum, agreed within 3% in two cells.", "at_300_k_w_per_m_k": 0.891, "its_standard_error_over_the_cells": 0.02, "by_cell_at_300_k_w_per_m_k": {"1": 0.973, "2": 0.847, "3": 0.859, "4": 0.881, "5": 0.908, "6": 0.881}, "thermal_diffusivity_at_300_k_mm2_per_s": 0.456, "by_temperature_w_per_m_k": {"100 K": 0.387, "150 K": 0.572, "200 K": 0.71, "250 K": 0.813, "300 K": 0.891, "400 K": 0.998, "500 K": 1.06, "600 K": 1.11}}, "minimum_thermal_conductivity": {"method": "Cahill and Pohl's formula, for comparison, with the speeds of sound from Voigt's averages of VASP's r²SCAN+rVV10 elastic constants. For those a learned potential proposed how the ions follow a strain.", "known_error": "For about 75 oxides and nitrides, the value at 300 K was a median 1.0 times the measured one, and 0.7 to 1.6 for eight in ten. Such cells' Young's moduli average about a fifth under the measured ones, so the speeds are probably a tenth low.", "longitudinal_and_transverse_speeds_km_per_s": [6.91, 3.96], "at_300_k_w_per_m_k": 1.2, "at_high_temperature_w_per_m_k": 1.5}, "thermodynamics": {"method": "Our harmonic sums over the same r²SCAN+rVV10 modes of our DFT code, at constant volume.", "known_error": "They weren't checked against measurements. They leave out anharmonicity, expansion, the glass transition and the configurational entropy.", "heat_capacity_j_per_g_k": {"100 K": 0.203, "150 K": 0.333, "200 K": 0.445, "250 K": 0.54, "300 K": 0.62, "400 K": 0.739, "500 K": 0.818, "600 K": 0.871}, "vibrational_entropy_at_300_k_j_per_k_and_mole_of_atoms": 13.4, "zero_point_energy_mev_per_atom": 102.0}, "vibrations": {"method": "Our sums over the same harmonic r²SCAN+rVV10 modes and Allen–Feldman diffusivities of our DFT code, with the cells pooled. A participation ratio is 1 where all atoms share a mode's energy equally.", "known_error": "They weren't checked against measurements. In four cells of various glasses, VASP's wavenumbers agreed within about 5 cm⁻¹ (root mean square). So small a cell describes the lowest band poorly, and overstates a localised mode's participation ratio.", "columns": ["per cent of the modes", "their mean diffusivity in mm²/s", "per cent of the conductivity at 300 K", "their mean participation ratio at Γ", "per cent of the infrared intensity at Γ, by the Born charges of every cell"], "by_wavenumber_per_cm": {"0 to 100": [4.1, 0.884, 13.1, 0.18, 0.3], "100 to 200": [11.8, 0.588, 24.2, 0.31, 1.7], "200 to 300": [12.4, 0.509, 20.6, 0.45, 2.5], "300 to 400": [12.5, 0.453, 16.5, 0.47, 4.4], "400 to 500": [11.7, 0.389, 11.5, 0.44, 8.2], "500 to 600": [8.0, 0.32, 5.4, 0.37, 5.6], "600 to 700": [6.9, 0.257, 3.0, 0.3, 5.6], "700 to 800": [6.7, 0.208, 1.9, 0.27, 9.5], "800 to 900": [6.8, 0.174, 1.3, 0.2, 15.4], "900 to 1000": [6.9, 0.19, 1.1, 0.18, 20.4], "1000 to 1100": [6.5, 0.226, 0.9, 0.17, 13.9], "1100 to 1200": [3.8, 0.215, 0.4, 0.11, 6.7], "1200 to 1300": [1.0, 0.088, 0.0, 0.05, 2.3], "1300 to 1400": [0.5, 0.076, 0.0, 0.03, 1.9], "1400 to 1500": [0.4, 0.076, 0.0, 0.03, 1.5]}}, "dielectric_response": {"method": "Perturbation theory in r²SCAN+rVV10 by our DFT code, on a shifted 2×2×2 mesh, with the ions' part from the harmonic modes at Γ. One soft mode can dominate that part in a cell, so these are medians over every cell.", "known_error": "These weren't themselves checked against measurements. In 356 oxide cells both constants were a median 2% above those of a method in VASP, whose static constant erred by about 25% against measured oxides. That one was 1.6 to 1.8 times too high for five of nine films with much La or Zr, and only 0.4 to 0.6 of the four highest measured constants, those of Nb₂O₅, SrTa₂O₆, LaLuO₃ and a bismuth borate.", "electronic_dielectric_constant": 3.26, "static_dielectric_constant": 8.17, "mean_born_charges_e": {"B": 2.06, "N": -2.27, "O": -1.93, "Si": 3.2, "Y": 3.64}}, "run_times": ["r²SCAN+rVV10 relaxation, perturbation theory with a field and Allen–Feldman sums in our DFT code, 6 runs (97 to 102 atoms): 334 to 461 s each on 16 vCPUs (AMD EPYC)."]}